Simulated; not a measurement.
{"formula": "Cs2AmF8", "space_group": "I4/mmm", "property": "relaxed structure and formation energy", "method": {"name": "r²SCAN", "program": "dft", "known_error": "On compounds of Pa to Cm in our tests, with or without rVV10, it missed over 50 measured formation enthalpies by 0.07 to 0.08 eV per atom and 147 volumes by 2.2% on average."}, "notes": ["DFT took every step of the relaxation. No distortion of lower symmetry was looked for, except any that an order of spins or orbitals brings, so the crystal may be unstable against one.", "The values with spin–orbit coupling rest on a further run, with no atom moved and the spins started along c. All the others leave it out. With Pa to Cm we haven't tested the coupling's effect on the formation energy against measurement, and it can differ much between functionals and between programs.", "The hull is built from a list of measured and predicted phases of these elements, in the same method. Most of those were relaxed by a learned potential and then loosely by DFT, which in a few left the potential's cell as it was.", "In our tests the cohesive energies of Th to Cm missed by up to 1 eV per atom.", "The density takes Am's mass number as 243.", "The formation energy is relative to bcc Cs, distorted double hcp Am (antiferromagnetic in r²SCAN, unlike the real metal) and F₂ molecules.", "Our list of phases has no other structure of this formula, so none was compared.", "Nearly all the compounds of Am from which the hull is built are copies of like elements' compounds, so a missing competing phase is likelier than usual.", "A partly filled 5f shell has several states in r²SCAN, and a calculation can end in one that is up to 0.1 eV per atom above the lowest, with another gap and another ranking of the magnetic orders. In our tests against measurement, r²SCAN bound trivalent americium too weakly, by about 0.8 eV for each Am atom, and tetravalent by 0.4. So it can make americium divalent where it really isn't.", "The moments on americium are the spins alone, without the orbital moment, which opposes the spin and is usually as large or larger. The real moments on americium, and their order, may be quite different, or they may vanish.", "Americium has no stable isotope, so this crystal is radioactive.", "r²SCAN can choose the wrong magnetic order, or give one to a crystal that really has none."], "caution": "Some of these results are doubtful; see the notes after them.", "values": {"formation_energy_eV_per_atom": -2.833, "energy_above_hull_meV_per_atom": 29, "cohesive_energy_eV_per_atom": 3.8, "band_gap_eV": 1.32, "gap_is_direct": false, "least_direct_gap_eV": 1.36, "density_g_per_cm3": 3.97, "volume_Å3_per_atom": 25.14, "magnetic_order": "ferromagnetic", "kind_of_order_is_decided_in_this_method": false, "net_moment_μB_per_formula_unit": 3.0, "formation_energy_with_spin_orbit_eV_per_atom": -2.906, "band_gap_with_spin_orbit_eV": 1.36, "dimensions_of_bonding": 3, "is_polar": false, "nearest_neighbours_Å": {"Am–F": 2.11, "Cs–F": 3.04}, "neighbours": {"Cs": "8 F at 3.04 Å", "Am": "8 F at 2.11 Å [AmF₈ cube]", "F": "1 Am at 2.11 Å and 2 Cs at 3.04 Å"}, "lowest_mixture_of_other_formulas": [{"formula": "CsAmF6", "space_group": "R-3", "share_of_atoms": 0.545, "formation_energy_eV_per_atom": -3.165, "structure_is_by_analogy": true}, {"formula": "Cs3AmF8", "space_group": "I4/mmm", "share_of_atoms": 0.273, "formation_energy_eV_per_atom": -3.11, "structure_is_by_analogy": true}, {"formula": "CsF3", "space_group": "R-3m", "share_of_atoms": 0.182, "formation_energy_eV_per_atom": -1.58, "structure_is_from": "our own calculations"}], "energy_above_that_mixture_meV_per_atom": 29}, "structure": {"cell": {"a": 7.07, "c": 11.067}, "sites": [["Cs", "4d", 0, 0.5, 0.25], ["Am", "2a", 0, 0, 0], ["F", "16m", 0.1727, 0.1727, 0.1102]], "relaxed_in": "r²SCAN", "before_relaxation": {"source": "a guess, made by putting other elements into another crystal's structure, with its cell estimated from like compounds, by learned potentials and a fit to DFT's volumes", "space_group": "I4/mmm", "cell": {"a": 7.066, "c": 11.511}, "sites": [["Cs", "4d", 0, 0.5, 0.25], ["Am", "2a", 0, 0, 0], ["F", "16m", 0.1726, 0.1726, 0.1064]]}}, "notes_on_the_results": {"notes": ["The relaxed crystal is itself among the listed phases, one built by analogy with a form of Na₂UF₈.", "The magnetic order is undecided, since the lowest states are too close to rank with confidence. The spins lie 7.1 Å or more apart and hardly couple, so they would be paramagnetic at all but the lowest temperatures.", "The gap depends on the order: in r²SCAN and on the same k-points, another state, with opposed spins and no net moment, has a gap that is 0.08 eV wider.", "The band gap is indirect, from Γ to the zone-boundary point k = (0, 0, 1). Both edges of the gap belong to the majority spin. The least direct gap within one spin lies at the zone-boundary point k = (0, 0, 1). r²SCAN puts the filled 5f levels of americium too high and the empty ones too low, so the real gap may be much wider than r²SCAN's, as it was by 1.5 to 2 eV in our tests of three dioxides. Here k is in the reciprocal axes of the conventional cell."]}, "run_times": {"relaxation_and_ground_state": ["r²SCAN single point, 6 runs (spin-polarised): from 14 s (11 atoms, 32 k-points, light settings) to 93 s (11 atoms, 144 k-points) on 4 vCPUs (Intel Xeon), summing to 3.5 min.", "r²SCAN single point, 6 runs (spin-polarised): from 8 s (11 atoms, 32 k-points) to 1.9 min (22 atoms, 72 k-points) on 16 vCPUs, summing to 3.9 min.", "r²SCAN relaxation (11 atoms, 32 k-points, spin-polarised, 7 steps): 75 s on 4 vCPUs (Intel Xeon).", "r²SCAN single point with band energies (11 atoms, 144 k-points, bands at 42 k-points, spin-polarised): 37 s on 16 vCPUs (Intel Xeon).", "r²SCAN single point with band energies, 2 runs (11 atoms, spin-polarised): 26 s (3×3×3 k-mesh, bands at 7 k-points) and 55 s (144 k-points, bands at 6 k-points) on 4 vCPUs (Intel Xeon).", "r²SCAN+SOC single point with band energies (11 atoms, 3×3×3 k-mesh, bands at 7 k-points): 2.0 min on 4 vCPUs (Intel Xeon).", "Together these used 1.8 vCPU-hours."]}}